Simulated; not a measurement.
{"formula": "AgCu2MnSe4", "space_group": "I-42m", "property": "surface energy and work function", "of": {"face": "(1 1 0)", "terminations": ["AgMnSe2, with Se at 1.86 Å beneath it as cut", "Se, with 2 Cu at 0.14 Å beneath it as cut"]}, "method": {"name": "r²SCAN on a slab", "program": "dft", "known_error": "In our r²SCAN tests on four faces of Fe and Ni, work functions were 0.25 to 1.0 eV too low, and Fe's mean surface energy matched measurement; other magnets' are untested."}, "notes": ["The slab was started in the crystal's magnetic order, and no other was tried at the face.", "The surface stress is rough: in our test on one face of a metal, it went from 0.8 to 1.9 N/m with the mesh and the thickness.", "The moments are sizes, for each element's outermost atoms, however deep those lie. Each is within a sphere whose radius is about 0.4 of its atom's shortest bond, so a change in that bond at the face changes the value by that alone.", "The cut breaks 4.5 Cu–Se (2.38 Å), 2.2 Ag–Se (2.61 Å) and 2.2 Mn–Se (2.40 Å) bonds per nm², for the two new faces together.", "The slab's two sides differ, so its energy and stress are their means, and any pair of numbers is in the order of the terminations.", "The slab is bare and stoichiometric. A learned potential (PET-OMat) chose its cut and starting positions, from which r²SCAN relaxed it, with its middle held. A reconstruction may have been missed, and no other thickness was tried.", "The remaining notes are on the crystal's structure and ground state.", "Without a U, r²SCAN can turn an insulating sulfide or selenide with moments into a metal, as r²SCAN did GaV₄S₈ in our tests, though most such metals had no gap in HSE06 either.", "r²SCAN can give a metal moments that are too large, or that the real one lacks, and can choose the wrong order."], "caution": "Some of these results are doubtful; see the notes after them.", "structure": {"cell": {"a": 5.647, "c": 11.184}, "sites": [["Ag", "2a", 0, 0, 0], ["Cu", "4d", 0, 0.5, 0.25], ["Mn", "2b", 0, 0, 0.5], ["Se", "8i", 0.2331, 0.2331, 0.3651]], "relaxed_in": "r²SCAN", "starting_structure": "a calculated one from the Alexandria database", "slab": {"atoms": 24, "thickness_A": 12.0, "surface_cell": {"a": 6.87, "b": 6.87, "gamma": 108.9}}}, "values": {"mean_surface_energy_J_per_m2": 0.41, "work_function_eV": [5.83, 5.73], "mean_tensile_surface_stress_averaged_over_directions_N_per_m": 0.2, "outer_atoms_move_out_from_slab_middle_A": [{"Se": 0.12, "Mn": -1.25, "Ag": -0.91}, {"Se": 0.18}], "moment_within_spheres_of_topmost_atoms_μB": [{"Mn": 3.67}, {"Mn": 3.65}], "their_moment_within_spheres_in_the_crystal_μB": [{"Mn": 3.59}, {"Mn": 3.59}]}, "ground_state": {"method": "r²SCAN", "program": "dft", "energy_above_hull_meV_per_atom": 78, "magnetic_order": "ferrimagnetic"}, "notes_on_the_results": {"notes": ["Relaxing moves Mn atoms by up to 1.6 Å, so the values are of a face that has rearranged, and may no longer end as it was cut.", "Another cut of this face gives 0.42 J/m²."]}, "run_times": {"this_property": ["The learned potential PET-OMat, first guess at the structure, which DFT may not use (8 atoms): 9 s on 4 vCPUs (Intel Xeon).", "The learned potential PET-OMat, screening and relaxations of candidate slabs, 3 runs (at most 96 atoms): from 44 s (1 face) to 5.7 min (12 faces) on 16 vCPUs, summing to 7.2 min.", "r²SCAN relaxation in a fixed cell, 5 runs (spin-polarised, cell with vacuum): from 35 s (16 atoms, 49 k-points, 5 steps) to 2.8 min (24 atoms, 36 k-points, 5 steps) on 16 vCPUs, summing to 9.6 min.", "r²SCAN single point, 9 runs (spin-polarised): from 32 s (8 atoms, 1,200 k-points) to 4.7 min (48 atoms, 50 k-points, cell with vacuum) on 16 vCPUs, summing to 21 min.", "Together these used 10 vCPU-hours.", "These runs were for 5 cuts of its faces together."]}}